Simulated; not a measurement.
{"formula": "Sc2AsSe", "space_group": "P4/mmm", "property": "electric field gradients and quadrupole couplings", "method": {"name": "r²SCAN", "program": "dft", "known_error": "In our tests on 74 crystals, 83 quadrupole couplings of various elements lay typically 10% from the measured ones, and within 25% four times in five, though small ones can be far off."}, "notes": ["The gradients are for atoms at rest. Vzz is the tensor's principal value of largest size. A coupling is the size of eQVzz/h, for the isotope's tabulated quadrupole moment Q (Stone, IAEA, INDC(NDS)-0833, 2021). A site's number counts its element's sites in the structure's order."], "caution": "Some of these results are doubtful; see the notes after them.", "structure": {"cell": {"a": 3.863, "c": 5.461}, "sites": [["Sc", "1a", 0, 0, 0], ["Sc", "1d", 0.5, 0.5, 0.5], ["As", "1b", 0, 0, 0.5], ["Se", "1c", 0.5, 0.5, 0]], "relaxed_in": "r²SCAN", "starting_structure": "a calculated one from the Alexandria database"}, "values": {"sites": {"Sc1": {"Vzz_1e21_V_per_m2": -2.21, "asymmetry": 0.0, "isotope": "45Sc", "quadrupole_coupling_size_MHz": 11.8, "highest_NQR_line_MHz": 2.52}, "Sc2": {"Vzz_1e21_V_per_m2": 2.29, "asymmetry": 0.0, "isotope": "45Sc", "quadrupole_coupling_size_MHz": 12.2, "highest_NQR_line_MHz": 2.61}, "As": {"Vzz_1e21_V_per_m2": 0.42, "asymmetry": 0.0, "Vzz_axis": "along c (towards a neighbouring Sc)", "isotope": "75As", "quadrupole_coupling_size_MHz": 3.14, "highest_NQR_line_MHz": 1.57}, "Se": {"Vzz_1e21_V_per_m2": -1.02, "asymmetry": 0.0}}}, "ground_state": {"method": "r²SCAN", "program": "dft", "energy_above_hull_meV_per_atom": 18, "magnetic_order": "none"}, "notes_on_the_results": {"notes": ["At As, a coarser mesh of k-points changes the gradient by 19%.", "By Löwdin's projections, As's p orbital along the axis of Vzz holds 1.41 electrons, and the two across it 1.40 each on average. These counts move charge from anions to cations, so they compare only between sites with like neighbours, and to about 0.03 electron. In our tests an imbalance of under 0.2 electron followed the gradient poorly.", "At Sc1, Sc2 and Se, a coarser mesh of k-points may change the gradient by up to a quarter, or by 0.04 × 10²¹ V/m² where it is small.", "The remaining notes are on the crystal's structure and ground state.", "The crystal lies 18 meV per atom above another structure of this formula, one from Alexandria in space group P6_3/mmc."]}, "run_times": {"this_property": ["r²SCAN single point with electric field gradients (4 atoms, 12,348 k-points): 13 s on 16 vCPUs (AMD EPYC).", "r²SCAN single point with electric field gradients (4 atoms, 4,840 k-points): 12 s on 4 vCPUs (AMD EPYC).", "r²SCAN single point (4 atoms, 2,592 k-points): 17 s on 4 vCPUs (AMD EPYC).", "Together these used 5.4 vCPU-minutes."]}}